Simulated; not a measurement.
{"formula": "AgGaTe2", "space_group": "I-42d", "property": "the electronic and static permittivities, Born charges and optical vibrations at Γ", "method": {"name": "a repeat of the dielectric response, starting from the crystal as relaxed in r²SCAN+rVV10", "program": "VASP 6.6.1; our DFT code", "as_run": ["The electronic permittivity wasn't repeated. In r²SCAN+rVV10 the least direct gap is only 0.78 eV, and under 1 eV VASP's response needs more k-points than we give it time for. The ions' part of the permittivity wasn't repeated. The response to a field didn't converge with the k-points."], "the_first_calculation_in_general": "Perturbation theory gives the electronic permittivity and, except in most magnets, the Born charges. Where it can't take the ground state's functional, another stands in. Harmonic vibrations give the ions' part. Against measurements, r²SCAN's electronic permittivity was typically 5% off (HSE06's 2%), at worst 31% high or 66% low, and the top frequency 3%. Across 120 crystals, r²SCAN's static permittivity was typically 4% off below 20, and 21% above. Our DFT code gives the electrons' response and force constants. A repeat uses VASP. Our own scripts take slopes where runs give only forces or Berry phases, impose symmetry and sum rules, find the modes, and apply Gonze and Lee's formulas."}, "notes": ["VASP calculated the vibrations at Γ from displacements in r²SCAN+rVV10, for the crystal as our DFT code relaxed it."], "caution": "Some of these results are doubtful; see the notes after them.", "structure": {"cell": {"a": 6.327, "c": 12.05}, "sites": [["Ag", "4a", 0, 0, 0], ["Ga", "4b", 0, 0, 0.5], ["Te", "8d", 0.2684, 0.25, 0.125]], "relaxed_in": "r²SCAN+rVV10", "starting_structure": "a measured one from the Crystallography Open Database"}, "values": {"lowest_optical_vibration_at_Γ_in_cm⁻¹": 28, "highest_vibration_at_Γ_without_the_longitudinal_shift_in_cm⁻¹": 205}, "notes_on_the_results": {"notes": ["The electronic permittivity wasn't repeated. In r²SCAN+rVV10 the least direct gap is only 0.78 eV, and under 1 eV VASP's response needs more k-points than we give it time for. The ions' part of the permittivity wasn't repeated. The response to a field didn't converge with the k-points.", "The Born charges weren't repeated either, so only the lowest and highest transverse frequencies count as repeated.", "Optical vibrations at Γ in cm⁻¹, each with the element that has the largest share of its kinetic energy: 28 (×2, 53% Ag), 52 (41% Ag), 57 (65% Ag), 66 (×2, 50% Te), 115 (×2, 61% Ag), 125 (100% Te), 130 (100% Te), 130 (49% Te), 134 (62% Te), 139 (×2, 58% Te), 144 (100% Te), 199 (×2, 60% Ga), 199 (56% Ga), 204 (76% Ga), 205 (×2, 75% Ga). In a polar crystal these are the transverse frequencies."]}, "run_times": {"this_calculation": ["Our DFT code, r²SCAN+rVV10 finite-difference Γ-point phonons with their ground state (8 atoms, 800 k-points): 6.9 min on 16 vCPUs (AMD EPYC)."]}}